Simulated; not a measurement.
{"formula": "HfZrTiAg", "space_group": "P4mm", "property": "optical response and colour of a metal", "method": {"name": "r²SCAN", "program": "dft", "known_error": "In our tests on 21 metals, its reflectance near 633 nm missed the measured one by 4 percentage points in the median, but by 19 to 28 in copper, TiN and AuAl₂, and in an earlier test by 38 in VN."}, "notes": ["The spectrum is that of independent particles, without local fields or spin–orbit coupling. The free electrons' damping isn't calculated, but taken as 0.1 eV. The transitions between bands are smeared by 0.1 eV, and their lifetimes, which would smooth peaks and dips, are left out.", "A reflectance is a flat surface's at normal incidence, and the colour is that of its mirror reflection in daylight. They and ε are means over polarisations. The film is free-standing and has that mean ε, and the sunlight is AM1.5G. The sphere is far smaller than the wavelength, and a value for a range is a mean over photon energy. The dip is the lowest clear local minimum from 390 to 750 nm, and its place is only rough.", "r²SCAN puts the filled d bands of Ag too high, so any transitions from them begin too low, in a true metal by some tenths of an eV.", "The lowest plasmon is taken as the first energy at which ε₁ rises through zero with an ε₂ under 2, or under 5 if that zero is sharp. The strongest peak of energy loss can lie far higher. Over 8 eV ε₁ often grazes zero, so the plasmon can be many eV wide, and another zero could have counted. Its energy hasn't been tested against measurement."], "structure": {"cell": {"a": 3.094, "c": 8.274}, "sites": [["Hf", "1a", 0, 0, 0], ["Zr", "1a", 0, 0, 0.4926], ["Ti", "1b", 0.5, 0.5, 0.2397], ["Ag", "1b", 0.5, 0.5, 0.752]], "relaxed_in": "r²SCAN", "starting_structure": "a calculated one from the Alexandria database"}, "values": {"unscreened_plasma_energy_of_free_electrons_eV": 2.88, "least_unscreened_plasma_energy_over_polarisations_eV": 2.28, "polarisation_of_plasmon_and_onset": "across c", "lowest_plasmon_eV": 14.02, "interband_onset_eV": null, "reflectance_percent": {"450 nm": 57, "550 nm": 64, "633 nm": 67, "650 nm": 67}, "permittivity_at_633_nm": {"ε1": -11, "ε2": 29}, "dip_in_reflectance": {"wavelength_nm": 400, "reflectance_percent": 48}, "interband_ε2": {"0.5 eV": 62, "0.75 eV": 40, "1 eV": 32, "1.25 eV": 45, "1.5 eV": 47, "2 eV": 28, "3 eV": 12, "5 eV": 7.4}, "plasmonic_quality_−ε1/ε2_at_633_nm": 0.39, "colour_CIELAB": {"L*": 84, "a*": 2, "b*": 7, "C*": 7}, "sunlight_absorbed_by_an_opaque_piece_percent": 37, "daylight_through_a_10_nm_film_percent": 21, "width_of_hyperbolic_range_eV": 0.0, "absorption_of_a_small_sphere_in_water_um2_per_um3": {"400 to 700 nm": 16, "700 to 1350 nm": 3.2}, "mean_interband_ε2_from_800_to_2500_nm": 43}, "ground_state": {"method": "r²SCAN", "program": "dft", "energy_above_hull_meV_per_atom": 40, "magnetic_order": "none"}, "notes_on_the_results": {"notes": ["The free electrons' plasma energy is 2.88 eV (3.1 across c and 2.3 along c). The plasmon is given for light polarised across c, where the crystal conducts best. That polarisation's ε₁ first rises through zero at 0.86 eV, but with an ε₂ of 33 that is too damped to count as a plasmon. The lowest zero that is sharp, or has little loss, is the plasmon at 14.02 eV.", "Up to 8 eV, the mean ε₂ of the transitions between bands has a local peak of 51 at 1.4 eV. For light polarised across c, the ε₂ of the transitions between bands is already over 1 at 0.3 eV, the lowest energy that is looked at, so no onset is given. A clear window, in which it stays under 1 just above the plasmon, is looked for only where the plasmon lies under 5 eV.", "At 633 nm, depending on the polarisation, it reflects 66% across c and 70% along c, a contrast of 4 points.", "The absorption of a small sphere of it in water has no strong, clear peak between 0.5 and 5 eV, but rises to 70 μm² per μm³ by 5 eV. The sphere's plasmon needs ε₁ near −3.5 and a small ε₂.", "From 4.57 eV to 4.87 eV, ε₁ is negative for one polarisation and positive for another, and that is the widest of several such stretches. But to count as hyperbolic it has to be larger in size than ε₂ in both, and no such range is 0.05 eV wide. Within that stretch it comes nearest at 4.72 eV, where ε is −3.2 + 7.7i across c and 0.69 + 7.1i along c."]}, "run_times": {"this_property": ["r²SCAN single point with independent-particle optics (4 atoms, 726 k-points, 363-point k-mesh for the optics, 75 bands, k·p interpolation between the k-points): 38 s on 4 vCPUs (AMD EPYC)."]}}